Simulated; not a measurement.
{"formula": "CsLi(NH2)2", "space_group": "P6_222", "property": "effective masses", "method": {"name": "r²SCAN without spin–orbit coupling or phonons, as the bare bands' conductivity masses, averaged over each edge's carriers at 300 K", "program": "The DFT code and BoltzTraP2 26.3.1", "known_error": "We have no test on bands as narrow as its holes', whose masses depend strongly on the functional, and whose real carriers often hop as small polarons, while in our tests the electrons' masses of 12 semiconductors were 8% off HSE06's."}, "notes": ["A carrier's mass is the harmonic mean over directions.", "The distance to the next band is the least at one k-point, among the states within 0.1 eV of the edge.", "The remaining notes are on the crystal's structure and ground state.", "The gap in r²SCAN is typically 20 to 30% too narrow, by our tests."], "values": {"electron_mass_mₑ": 0.48, "electron_masses_by_direction_mₑ": {"in the ab plane": 0.47, "along c": 0.52}, "electron_density_of_states_mass_mₑ": 0.47, "effective_density_of_conduction_states_at_300_K_per_cm3": 8.2e+18, "conduction_bottom_at": "Γ", "distance_to_the_next_conduction_band_eV": 1.31, "hole_mass_mₑ": 7.7, "hole_masses_by_direction_mₑ": {"in the ab plane": 20, "along c": 3.5}, "hole_density_of_states_mass_mₑ": 14, "effective_density_of_valence_states_at_300_K_per_cm3": 1.3e+21, "valence_top_at": "M", "distance_to_the_next_valence_band_eV": 0.01}, "structure": {"cell": {"a": 6.319, "c": 8.3}, "sites": [["Cs", "3c", 0.5, 0, 0], ["Li", "3b", 0, 0, 0.5], ["N", "6i", 0.1439, 0.2878, 0], ["H", "12k", 0.0957, 0.4039, 0.052]], "relaxed_in": "r²SCAN", "starting_structure": "a calculated one from the Materials Project"}, "ground_state": {"method": "r²SCAN", "program": "dft", "energy_above_hull_meV_per_atom": 0, "magnetic_order": "none"}, "run_times": {"this_property": ["r²SCAN single point with band energies (24 atoms, 48 k-points, bands at 24 k-points): 15 s on 4 vCPUs (AMD EPYC).", "r²SCAN single point with band energies, 4 runs (24 atoms, 48 k-points): from 12 s (bands at 153 k-points) to 24 s (bands at 320 k-points) on 16 vCPUs (AMD EPYC), summing to 73 s.", "BoltzTraP2, band interpolation and Boltzmann transport (24 atoms, 6 bands, 218 irreducible k-points): 5 s on 4 vCPUs (AMD EPYC).", "Together these used 21 vCPU-minutes."]}}